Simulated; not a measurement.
{"material": "a (110) superlattice of rutile TiO₂ and SnO₂, with 1 and 3 planes of cations in turn, stress-free", "wanted": "its energy against competing phases", "series": ["a (110) superlattice of rutile TiO₂ and SnO₂, stress-free: the number of planes of each changes", "a (110) superlattice of rutile TiO₂ and another oxide, with 1 and 3 planes of cations in turn, stress-free: that oxide changes", "a (hkl) superlattice of rutile TiO₂ and SnO₂, with 1 and 3 planes of cations in turn, stress-free: the layers' plane changes"], "method": "Plane-wave PAW DFT in VASP 6.6.1 (a patched build, r10), at 0 K and without spin, in a neutral periodic cell, Ti₄Sn₁₂O₃₂. It has a cutoff of 600 eV, mostly the GW potentials, a correction for Pulay stress, and 6 k-points, moved a quarter of a step off Γ. The learned potential PET-MAD searched for distortions from 34 shaken starts, and PBEsol relaxed its lowest 3 minima and went on from the lowest. Each functional relaxed the atoms and the lattice itself, and went on downhill wherever a vibration at Γ was unstable, alone or with a strain, whose stiffness was taken from the learned potential. So only distortions with this cell's period were tried. Each other phase has its own search and relaxations, in a cell and on a k-mesh of its own. HSE06's energies are for the r²SCAN+rVV10 structures, as PBEsol's on a fine k-mesh plus the hybrid's change from it on a coarse one.", "definitions": "A formula unit is that of the undoped host, TiO₂, with its share of any added or missing atoms. Energies have no zero-point or thermal part, and no surfaces. A cell's framework is the bonds of the cations on Ti's sites, up to 1.3 times each one's mean length. The cell counts as its phase while it keeps most of the ideal framework's bonds, gains few others, and keeps roughly its shape, so it may be tilted, distorted, or rebuilt around a dopant. Coordinations are Hoppe's effective ones. Other compounds of these elements, which weren't tried, may lie lower.", "known_errors": ["Against measurements, where the first method is judged by marks that were set beforehand.", "The enthalpy from undoped rutile to anatase, brookite and α-PbO₂-type TiO₂, in r²SCAN+rVV10, PBEsol, the LDA and HSE06: 3 changes are off by 169%, 287%, 240% and 305% of their mean size (mark 50%); the sign is right in 0, 0, 0 and 0 of 3 (mark 100%). That misses.", "No superlattice has a check against measurements.", "No energy of splitting has a check against measurements.", "In four cases, finer k-meshes moved these energies by up to 1.5 meV per formula unit (6% of that difference), and HSE06's by up to 4 meV (1% of that one).", "The learned potential slightly favours polar forms. Of the first 135 cells that were searched again from another seed, two ended lower, by 1 and 4 meV per formula unit. "], "a_formula_unit_could_split_into": {"rutile TiO₂": 0.25, "rutile SnO₂": 0.75}, "its energy over the compounds into which it could split, in meV per formula unit": {"r²SCAN+rVV10": 60.2, "PBEsol": 61.4, "LDA": 70.6, "HSE06": 55.7, "methods_agree_on_the_sign": "yes"}, "each_phase_in_r²SCAN+rVV10": {"rutile": {"space_group": "Pm", "a_b_c_A": [4.722, 4.722, 3.145], "volume_per_formula_unit_A3": 35.06, "mean_bond_A_and_coordination": {"Ti": [1.948, 5.1], "Sn": [2.051, 6.0]}, "framework's_bonds": {"ideal": 96, "lost": 0, "new": 0}, "largest_shift_from_an_ideal_site_A": 0.23, "HSE06_gap_eV": 3.31}, "rutile TiO₂": {"space_group": "P4_2/mnm", "a_b_c_A": [4.584, 4.584, 2.951], "volume_per_formula_unit_A3": 31.0, "mean_bond_A_and_coordination": {"Ti": [1.954, 6.0]}, "framework's_bonds": {"ideal": 48, "lost": 0, "new": 0}, "largest_shift_from_an_ideal_site_A": 0.0, "HSE06_gap_eV": 3.4}, "rutile SnO₂": {"space_group": "P4_2/mnm", "a_b_c_A": [4.747, 4.747, 3.201], "volume_per_formula_unit_A3": 36.07, "mean_bond_A_and_coordination": {"Sn": [2.061, 6.0]}, "framework's_bonds": {"ideal": 48, "lost": 0, "new": 0}, "largest_shift_from_an_ideal_site_A": 0.01, "HSE06_gap_eV": 2.91}}, "run_times": ["a search with the learned potential PET-MAD, 3 runs (24 to 48 atoms): 56 to 201 s each on 16 vCPUs (AMD EPYC, Intel Xeon).", "PBEsol relaxation in VASP, 6 runs (48 atoms): 548 to 1,272 s each on 32 vCPUs (AMD EPYC).", "PBEsol forces on displaced atoms in VASP, 6 runs (48 atoms): 2,114 to 3,623 s each on 32 vCPUs (AMD EPYC, Intel Xeon).", "r²SCAN+rVV10 relaxation in VASP, 2 runs (48 atoms): 1,343 to 2,474 s each on 32 vCPUs (AMD EPYC).", "PBEsol permittivity and Born charges by perturbation theory in VASP, 2 runs (48 atoms): 3,801 to 5,328 s each on 32 vCPUs (AMD EPYC).", "r²SCAN+rVV10 forces on displaced atoms in VASP, 6 runs (48 atoms): 1,230 to 2,661 s each on 32 vCPUs (AMD EPYC, Intel Xeon).", "r²SCAN+rVV10 relaxation under constant forces in VASP (48 atoms): 2,238 s on 32 vCPUs (AMD EPYC).", "r²SCAN+rVV10 levels on a fine mesh in VASP (48 atoms): 1,047 s on 32 vCPUs (AMD EPYC).", "PBEsol relaxation under constant forces in VASP (48 atoms): 1,192 s on 32 vCPUs (AMD EPYC).", "PBEsol levels on a fine mesh in VASP, 2 runs (48 atoms): 723 to 765 s each on 32 vCPUs (AMD EPYC).", "LDA relaxation in VASP (48 atoms): 1,254 s on 32 vCPUs (AMD EPYC).", "LDA forces on displaced atoms in VASP, 3 runs (48 atoms): 823 to 2,203 s each on 32 vCPUs (AMD EPYC, Intel Xeon).", "LDA permittivity and Born charges by perturbation theory in VASP (48 atoms): 3,501 s on 32 vCPUs (AMD EPYC).", "LDA relaxation under constant forces in VASP (48 atoms): 794 s on 32 vCPUs (AMD EPYC).", "LDA levels on a fine mesh in VASP (48 atoms): 532 s on 32 vCPUs (AMD EPYC).", "HSE06 single point in VASP, 3 runs (24 to 48 atoms): 648 to 2,015 s each on 32 vCPUs (AMD EPYC, Intel Xeon).", "dielectric-dependent hybrid single point in VASP (48 atoms): 1,096 s on 32 vCPUs (AMD EPYC).", "PBEsol relaxation in VASP, 6 runs (24 atoms): 154 to 585 s each on 16 vCPUs (AMD EPYC, Intel Xeon).", "PBEsol forces on displaced atoms in VASP, 9 runs (24 atoms): 512 to 931 s each on 16 vCPUs (AMD EPYC, Intel Xeon).", "r²SCAN+rVV10 relaxation in VASP, 3 runs (24 atoms): 811 to 1,492 s each on 16 vCPUs (AMD EPYC).", "PBEsol permittivity and Born charges by perturbation theory in VASP, 2 runs (24 atoms): 1,226 to 1,533 s each on 16 vCPUs (AMD EPYC).", "r²SCAN+rVV10 forces on displaced atoms in VASP, 4 runs (24 atoms): 730 to 854 s each on 16 vCPUs (Intel Xeon).", "LDA relaxation in VASP, 2 runs (24 atoms): 320 to 877 s each on 16 vCPUs (AMD EPYC).", "LDA forces on displaced atoms in VASP, 2 runs (24 atoms): 286 to 532 s each on 16 vCPUs (AMD EPYC, Intel Xeon).", "PBEsol levels on a fine mesh in VASP, 2 runs (24 atoms): 229 to 295 s each on 16 vCPUs (AMD EPYC, Intel Xeon)."]}